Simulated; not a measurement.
{"formula": "CrPd6Al", "space_group": "Cmmm", "property": "Bader charges", "method": {"name": "r²SCAN, with Bader's analysis of the density", "program": "our DFT code", "known_error": "In our tests on over 100 crystals, our DFT code's and VASP's mean charges of an element differed by 0.01 e in the median, and by about 0.3 e at most, in perchlorates, where our DFT code's match a calculation with all the electrons."}, "notes": ["Sites are numbered by element in the order of the structure's list, and are given only where an element's atoms differ by 0.05 e or more.", "A Bader charge is not an oxidation state: in a salt it's usually smaller, and in an alloy it also counts how the atoms share the space.", "Our own script averages the atoms' charges, and gives any maximum of the density on a bond between two like atoms of a non-metal or metalloid to those atoms.", "Electrons between the atoms, as in an electride, count as an atom's unless the density has a maximum there.", "The remaining notes are on the crystal's structure and ground state.", "r²SCAN puts the magnetic metals Cr, Fe and Co too low in energy beside many of their compounds, so one that has been made can seem unstable, most of all where that element is among its competing phases.", "r²SCAN can give a metal moments that are too large, or that the real one lacks, and can choose the wrong order."], "structure": {"cell": {"a": 7.443, "b": 7.92, "c": 3.978}, "sites": [["Cr", "2a", 0, 0, 0], ["Pd", "4e", 0.25, 0.25, 0], ["Pd", "4h", 0.2876, 0, 0.5], ["Pd", "4j", 0, 0.2182, 0.5], ["Al", "2b", 0.5, 0, 0]], "relaxed_in": "r²SCAN", "starting_structure": "a calculated one from the Alexandria database"}, "values": {"mean_charges_e": {"Cr": 1.03, "Pd": -0.48, "Al": 1.86}, "charges_of_unlike_sites_e": {"Pd1": -0.48, "Pd2": -0.64, "Pd3": -0.32}, "mean_basin_volumes_Å3": {"Cr": 10.6, "Pd": 16.7, "Al": 6.6}}, "ground_state": {"method": "r²SCAN", "program": "our DFT code", "energy_above_hull_meV_per_atom": 28, "magnetic_order": "antiferromagnetic"}, "run_times": {"this_property": ["Our DFT code, r²SCAN single point with Bader charges (16 atoms, 400 k-points, spin-polarised): 36 s on 16 vCPUs (AMD EPYC)."]}}